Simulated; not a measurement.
{"formula": "YMg2Au2Zn2", "space_group": "R-3m", "property": "optical response and colour of a metal", "method": {"name": "r²SCAN", "program": "dft", "known_error": "In our tests on 21 metals, its reflectance near 633 nm missed the measured one by 4 percentage points in the median, but by 19 to 28 in copper, TiN and AuAl₂, and in an earlier test by 38 in VN."}, "notes": ["The spectrum is that of independent particles, without local fields or spin–orbit coupling. The free electrons' damping isn't calculated, but taken as 0.1 eV. The transitions between bands are smeared by 0.1 eV, and their lifetimes, which would smooth peaks and dips, are left out.", "A reflectance is a flat surface's at normal incidence, and the colour is that of its mirror reflection in daylight. They and ε are means over polarisations. The film is free-standing and has that mean ε, and the sunlight is AM1.5G. The sphere is far smaller than the wavelength, and a value for a range is a mean over photon energy.", "r²SCAN puts the filled d bands of Au too high, so any transitions from them begin too low, in a true metal by some tenths of an eV.", "The lowest plasmon is taken as the first energy at which ε₁ rises through zero with an ε₂ under 2, or under 5 if that zero is sharp. The strongest peak of energy loss can lie far higher. Over 8 eV ε₁ often grazes zero, so the plasmon can be many eV wide, and another zero could have counted. Its energy hasn't been tested against measurement."], "structure": {"cell": {"a": 4.491, "c": 23.519}, "sites": [["Y", "3a", 0, 0, 0], ["Mg", "6c", 0, 0, 0.1335], ["Au", "6c", 0, 0, 0.2528], ["Zn", "6c", 0, 0, 0.408]], "relaxed_in": "r²SCAN", "starting_structure": "a calculated one from the Alexandria database"}, "values": {"unscreened_plasma_energy_of_free_electrons_eV": 5.51, "least_unscreened_plasma_energy_over_polarisations_eV": 4.34, "polarisation_of_plasmon_and_onset": "across c", "lowest_plasmon_eV": 11.52, "interband_onset_eV": null, "reflectance_percent": {"450 nm": 46, "550 nm": 49, "633 nm": 74, "650 nm": 75}, "permittivity_at_633_nm": {"ε1": -9.9, "ε2": 7.3}, "interband_ε2": {"0.5 eV": 79, "0.75 eV": 70, "1 eV": 32, "1.25 eV": 20, "1.5 eV": 12, "2 eV": 6.5, "3 eV": 7.9, "5 eV": 7.5}, "plasmonic_quality_−ε1/ε2_at_633_nm": 1.4, "colour_CIELAB": {"L*": 79, "a*": 15, "b*": 10, "C*": 18}, "sunlight_absorbed_by_an_opaque_piece_percent": 30, "daylight_through_a_10_nm_film_percent": 49, "width_of_hyperbolic_range_eV": 0.0, "absorption_of_a_small_sphere_in_water_um2_per_um3": {"400 to 700 nm": 30, "700 to 1350 nm": 3.5}, "mean_interband_ε2_from_800_to_2500_nm": 41}, "ground_state": {"method": "r²SCAN", "program": "dft", "energy_above_hull_meV_per_atom": 40, "magnetic_order": "none"}, "notes_on_the_results": {"notes": ["The free electrons' plasma energy is 5.51 eV (6.0 across c and 4.3 along c). The plasmon is given for light polarised across c, where the crystal conducts best. That polarisation's ε₁ first rises through zero at 3.26 eV, but with an ε₂ of 7.5 that is too damped to count as a plasmon. The lowest zero that is sharp, or has little loss, is the plasmon at 11.52 eV.", "Up to 8 eV, the mean ε₂ of the transitions between bands has a local peak of 8.9 at 2.6 eV. For light polarised across c, the ε₂ of the transitions between bands is already over 1 at 0.3 eV, the lowest energy that is looked at, so no onset is given. A clear window, in which it stays under 1 just above the plasmon, is looked for only where the plasmon lies under 5 eV.", "At 633 nm, by axis, ε is −10 + 4.9i across c and −9.9 + 12i along c. Depending on the polarisation, it reflects 78% across c and 66% along c, a contrast of 12 points.", "Between 0.5 and 5 eV, a small sphere of it in water absorbs with its most prominent peak at 2.20 eV, where its cross-section for each volume is 43 μm² per μm³ and ε is −3.6 + 4.5i for the polarisation that absorbs most. By 5 eV that cross-section has risen further, to 68. The sphere's plasmon needs ε₁ near −3.5 and a small ε₂.", "From 4.25 eV to 4.98 eV, ε₁ is negative for one polarisation and positive for another, and that is the widest of several such stretches. But to count as hyperbolic it has to be larger in size than ε₂ in both, and no such range is 0.05 eV wide. Within that stretch it comes nearest at 4.68 eV, where ε is −2.8 + 7.2i across c and 1.4 + 5.8i along c."]}, "run_times": {"this_property": ["r²SCAN single point with independent-particle optics (7 atoms, 500 k-points, 93 bands, k·p interpolation between the k-points): 56 s on 4 vCPUs (AMD EPYC)."]}}